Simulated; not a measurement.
{"material": "ZnO with Mg on 66.7% of the cation sites, as a (0001) film at -2% biaxial strain", "series": ["ZnO with n Mg on cation sites, in a cell of 48 formula units, as a film at -2% strain: the number n changes", "ZnO with 32 Mg on cation sites, in a cell of 48 formula units, as a film: the strain changes"], "method": "Plane-wave PAW DFT in our DFT code, with static nuclei, in a neutral periodic cell of 48 formula units, Mg32Zn16O48. Structures were searched with the learned potential PET-MAD, which also proposed the steps, and relaxed on r²SCAN+rVV10's forces at the k-point (¼, ¼, ¼). Values in r²SCAN, PBEsol and LDA are each relaxed again in that functional, on its own lattice, and HSE06's are single points on the r²SCAN+rVV10 structures. Energies, gaps and charges are taken on four k-points that include Γ, after a search for lower electronic states, which also tries spin in the main method, and in the others if the gap is narrow. A gap is between the last filled and the first empty level there, a defect's included. The smooth cutoff is centred at 570 eV, or 510 eV in HSE06. The film is a bulk cell with no surfaces, whose plane is held at this strain from the same composition's stress-free wurtzite phase (positive is tensile). Its height is free. The cations are in one fixed quasi-random arrangement. Coordinations are Hoppe's effective ones, with their weighted bond lengths. The dopants' and vacancies' sites aren't searched again in the reversed state, so it can differ in energy. Uniform reversal is a climbing elastic band on which the columns of atoms along c are held in step. The atoms are otherwise free. A barrier is its top over the starting state. That top wasn't tested for a second unstable direction, so a lower way may lie beside it. The polarisation is half the charge that a reversal moves along c, by Berry phases. Those phases, and the images' and the reversed state's energies, are at (¼, ¼, ¼). The steepest slope is the field along c at which the band's own path would run downhill throughout. Nothing is relaxed in a field, so it only estimates the intrinsic coercive field. Real films switch by nuclei and moving walls, at lower fields. The free path holds no atoms, and its barrier depends on the cell's size. It was searched with PET-MAD, on which its way between the saddles rests. The other methods have only the saddle that is highest in the main one.", "known_errors": ["The checks against measurements give mean differences, for r²SCAN+rVV10 unless another method is named. Our marks were set beforehand. A value's is in brackets, and changes between compositions or stresses have to be within 50% of their size, with 80% going the right way.", "The polarisation, against the remanent one of AlScN, AlBN, AlYN, AlGdN, GaScN and ZnMgO films: 7% off on 15 values (mark 10%); the changes are 37% off; 6 of 6 go the right way. This met our marks.", "The steepest slope of a uniform reversal's energy against its polarisation, in stress-free cells, against alloy films' coercive fields: 4.0 times as large on 9 values (mark 50%). This missed our marks. In clamped AlScN it's 6 times. Films switch by nuclei and moving walls.", "That slope's relative changes, against those of coercive fields: the changes are 39% off; 12 of 14 go the right way. This met our marks.", "Barriers have no measured values. Other dopants weren't checked, nor the effects of vacancies.", "VASP's r²SCAN+rVV10 differs by 1% on 6 barriers (of 228 meV per formula unit on average).", "In undoped crystals, on 24 barriers (of 409 meV per formula unit on average), the differences from the RPA are 3% for r²SCAN+rVV10, 4% for r²SCAN, 8% for PBEsol, 4% for LDA and 2% for HSE06.", "The free path is searched twice, the second time harder, and the lower sound one is kept. ", "Our DFT code warns that the Berry phases' mesh is coarse, but 2×2×4 k-points changed 7 polarisations by 0.2% at most.", "Another quasi-random arrangement of the dopants changed 12 uniform barriers by 4% on average, and 19 meV per formula unit at most."], "starting_state": {"r²SCAN+rVV10": {"a_A": 3.192, "c_A": 5.218, "c_over_a": 1.634, "mean_u": 0.3772, "least_and_most_buckling_of_a_column_A": [0.63, 0.65], "volume_per_cation_site_A3": 23.02, "by_element": {"Mg": {"coordination": 4.0, "bond_A": 1.951, "bader_charge_e": 1.73}, "Zn": {"coordination": 4.0, "bond_A": 1.964, "bader_charge_e": 1.26}, "O": {"coordination": 4.0, "bond_A": 1.955, "bader_charge_e": -1.57}}, "mean_stress_in_the_plane_GPa": -4.3}, "gap_eV": {"r²SCAN+rVV10": 2.95, "HSE06": 4.2}}, "uniform_reversal": {"by the layered hexagonal structure": {"motion": "Each buckled layer flattens, and buckles the other way.", "barrier_meV_per_formula_unit": {"r²SCAN+rVV10": 270.7, "r²SCAN": 277.0, "PBEsol": 262.2, "LDA": 272.2, "HSE06": 302.8}, "polarisation_uC_per_cm2": {"r²SCAN+rVV10": 87.8, "r²SCAN": 87.6, "PBEsol": 87.4, "LDA": 89.6}, "steepest_slope_as_a_field_there_and_back_MV_per_cm": {"r²SCAN+rVV10": [32.5, 32.5], "r²SCAN": [32.8, 32.8], "PBEsol": [30.4, 30.6], "LDA": [32.3, 32.3]}, "reversed_state's_energy_meV_per_formula_unit": {"r²SCAN+rVV10": -0.2, "r²SCAN": -0.2, "PBEsol": -0.3, "LDA": -0.3}, "r²SCAN+rVV10": {"anions'_mean_travel_against_the_cations_A": 1.281, "effective_charge_of_an_anion_over_that_travel_e": -1.97, "images": {"charge_switched_uC_per_cm2": [0.0, 5.6, 14.0, 26.4, 43.6, 64.6, 87.8, 111.0, 132.1, 149.3, 161.7, 170.1, 175.6], "energy_meV_per_formula_unit": [0.0, 12.9, 49.4, 107.2, 178.7, 243.6, 270.7, 243.3, 177.9, 106.2, 48.7, 12.5, -0.2], "largest_force_left_eV_per_A": 0.03}}, "top": {"r²SCAN+rVV10": {"a_A": 3.192, "c_A": 4.596, "c_over_a": 1.44, "mean_u": 0.4999, "least_and_most_buckling_of_a_column_A": [0.0, 0.0], "volume_per_cation_site_A3": 20.28, "by_element": {"Mg": {"coordination": 3.6, "bond_A": 1.876, "bader_charge_e": 1.73}, "Zn": {"coordination": 3.2, "bond_A": 1.857, "bader_charge_e": 1.28}, "O": {"coordination": 3.5, "bond_A": 1.87, "bader_charge_e": -1.58}}, "mean_stress_in_the_plane_GPa": -34.3}, "gap_eV": {"r²SCAN+rVV10": 3.32, "HSE06": 4.59}}}}, "lowest_free_path_found": {"search": "PET-MAD relaxed 10 paths, towards 1 reversed state. The one that was kept, by its r²SCAN+rVV10 top, began as the route by the layered hexagonal structure, taken by single columns. It has 22 high summits in PET-MAD, of which r²SCAN+rVV10 refined 1.", "barrier_meV_per_formula_unit": {"r²SCAN+rVV10": 69.0, "r²SCAN": 64.5, "PBEsol": 62.0, "LDA": 67.9, "HSE06": 60.2}, "r²SCAN+rVV10": {"barrier_eV_per_cell": 3.31, "barrier_over_the_lowest_uniform_one": 0.25, "columns_at_the_top": {"under a fifth of the way": 16, "on their way": 1, "over four fifths of the way": 7}}, "top": {"r²SCAN+rVV10": {"a_A": 3.192, "c_A": 5.315, "c_over_a": 1.665, "mean_u": 0.4526, "least_and_most_buckling_of_a_column_A": [-0.7, 0.7], "volume_per_cation_site_A3": 23.45, "by_element": {"Mg": {"coordination": 3.9, "bond_A": 1.941, "bader_charge_e": 1.73}, "Zn": {"coordination": 4.0, "bond_A": 1.959, "bader_charge_e": 1.26}, "O": {"coordination": 3.9, "bond_A": 1.947, "bader_charge_e": -1.57}}, "mean_stress_in_the_plane_GPa": -5.7}, "gap_eV": {"r²SCAN+rVV10": 2.91, "HSE06": 4.17}}}, "changes": {"from": "ZnO with Mg on 66.7% of the cation sites, as a (0001) film at 0% biaxial strain", "the barrier to uniform reversal by the layered hexagonal structure, in meV per formula unit": {"r²SCAN+rVV10": 135.9, "r²SCAN": 132.7, "PBEsol": 126.1, "LDA": 136.9, "HSE06": 133.1, "methods_agree_on_the_sign": "yes"}, "the barrier on the lowest free path found, in meV per formula unit": {"r²SCAN+rVV10": 9.8, "r²SCAN": 8.6, "PBEsol": 8.5, "LDA": 9.8, "HSE06": 7.0, "methods_agree_on_the_sign": "yes"}, "the polarisation that reverses by the layered hexagonal structure, in μC/cm²": {"r²SCAN+rVV10": 9.5, "r²SCAN": 9.2, "PBEsol": 9.2, "LDA": 9.7, "methods_agree_on_the_sign": "yes"}}, "r²SCAN+rVV10_structure_at_the_top_by_the_layered_hexagonal_structure": {"cell_A": [[9.576, 0.0, 0.0], [0.0, 11.058, 0.0], [0.0, 0.0, 9.192]], "fractional_positions": {"Mg": "0.9985 0.0016 0.9680; 0.9983 0.1697 0.2202; 0.1686 0.4151 0.2194; 0.9983 0.0005 0.4728; 0.9976 0.1699 0.7185; 0.0005 0.4975 0.9719; 0.1660 0.7505 0.9708; 0.1645 0.9176 0.2215; 0.9999 0.4979 0.4675; 0.1664 0.7502 0.4693; 0.1645 0.9182 0.7191; 0.3321 0.9997 0.9678; 0.5027 0.2507 0.9693; 0.3350 0.1686 0.2181; 0.5028 0.4164 0.2180; 0.3320 0.0009 0.4723; 0.3345 0.1680 0.7208; 0.5033 0.4165 0.7188; 0.3343 0.4999 0.9704; 0.4990 0.7502 0.9699; 0.3328 0.6654 0.2200; 0.3344 0.4989 0.4679; 0.4997 0.7510 0.4693; 0.3325 0.6655 0.7192; 0.4981 0.9173 0.7213; 0.6666 0.9964 0.9665; 0.6661 0.1641 0.2135; 0.8303 0.4169 0.2207; 0.8369 0.7488 0.9704; 0.6680 0.6694 0.2200; 0.6675 0.5031 0.4646; 0.8345 0.9159 0.7242", "Zn": "0.1677 0.2500 0.9713; 0.1665 0.2510 0.4674; 0.1696 0.4146 0.7195; 0.0022 0.6640 0.2178; 0.0023 0.6647 0.7228; 0.5033 0.2505 0.4679; 0.4972 0.9172 0.2185; 0.8292 0.2507 0.9719; 0.6660 0.9950 0.4700; 0.8297 0.2507 0.4642; 0.6654 0.1637 0.7188; 0.8300 0.4172 0.7178; 0.6669 0.5045 0.9700; 0.8345 0.9163 0.2184; 0.8363 0.7480 0.4702; 0.6676 0.6696 0.7189", "O": "0.9983 0.0028 0.2235; 0.1669 0.2475 0.2212; 0.9982 0.1672 0.4736; 0.1677 0.4181 0.4547; 0.0001 0.0030 0.7173; 0.1667 0.2494 0.7174; 0.9985 0.1684 0.9650; 0.1683 0.4170 0.9840; 0.9998 0.4976 0.2189; 0.1679 0.7509 0.2221; 0.0014 0.6644 0.4742; 0.1652 0.9172 0.4659; 0.0007 0.4957 0.7205; 0.1682 0.7519 0.7180; 0.0033 0.6633 0.9664; 0.1647 0.9175 0.9746; 0.3319 0.0016 0.2229; 0.5004 0.2513 0.2035; 0.3361 0.1678 0.4715; 0.5010 0.4160 0.4756; 0.3302 0.0014 0.7171; 0.5018 0.2502 0.7337; 0.3348 0.1660 0.9674; 0.5025 0.4189 0.9610; 0.3367 0.4994 0.2189; 0.4975 0.7511 0.2209; 0.3335 0.6659 0.4710; 0.4976 0.9170 0.4862; 0.3347 0.4990 0.7194; 0.4993 0.7485 0.7182; 0.3325 0.6666 0.9681; 0.4969 0.9158 0.9536; 0.6660 0.9952 0.2056; 0.8318 0.2501 0.2193; 0.6650 0.1613 0.4483; 0.8332 0.4172 0.4585; 0.6667 0.9990 0.7309; 0.8289 0.2511 0.7166; 0.6664 0.1630 0.9838; 0.8310 0.4185 0.9799; 0.6650 0.5022 0.2349; 0.8375 0.7509 0.2049; 0.6673 0.6713 0.4519; 0.8335 0.9146 0.4876; 0.6671 0.5039 0.6995; 0.8347 0.7479 0.7357; 0.6662 0.6695 0.9869; 0.8356 0.9159 0.9550"}}, "run_times": ["one route's r²SCAN+rVV10 relaxations and elastic bands in our DFT code, with starts and steps from PET-MAD (96 atoms): 1,073 s on 8 vCPUs (Intel Xeon).", "a search for paths with PET-MAD, and its r²SCAN+rVV10 saddles in our DFT code, 2 runs (96 atoms): 3,810 to 8,381 s each on 8 vCPUs (AMD EPYC, Intel Xeon).", "r²SCAN+rVV10 single points in our DFT code, with a search for lower electronic states and Bader charges (96 atoms): 541 s on 8 vCPUs (Intel Xeon).", "the phases, bands and saddle relaxed again in r²SCAN, in our DFT code, with steps from PET-MAD (96 atoms): 465 s on 8 vCPUs (Intel Xeon).", "r²SCAN single points in our DFT code, with a search for lower electronic states (96 atoms): 331 s on 8 vCPUs (Intel Xeon).", "the phases, bands and saddle relaxed again in PBEsol, in our DFT code, with steps from PET-MAD (96 atoms): 867 s on 8 vCPUs (Intel Xeon).", "PBEsol single points in our DFT code, with a search for lower electronic states (96 atoms): 87 s on 8 vCPUs (Intel Xeon).", "the phases, bands and saddle relaxed again in LDA, in our DFT code, with steps from PET-MAD (96 atoms): 636 s on 8 vCPUs (Intel Xeon).", "LDA single points in our DFT code, with a search for lower electronic states (96 atoms): 92 s on 8 vCPUs (Intel Xeon).", "HSE06 single points in our DFT code, with a search for lower electronic states (96 atoms): 521 s on 16 vCPUs (AMD EPYC).", "r²SCAN+rVV10 single points in our DFT code, with a search for lower electronic states and Berry phases (96 atoms): 547 s on 8 vCPUs (Intel Xeon).", "r²SCAN single points in our DFT code, with a search for lower electronic states and Berry phases (96 atoms): 174 s on 8 vCPUs (AMD EPYC).", "PBEsol single points in our DFT code, with a search for lower electronic states and Berry phases (96 atoms): 164 s on 8 vCPUs (Intel Xeon).", "LDA single points in our DFT code, with a search for lower electronic states and Berry phases (96 atoms): 109 s on 8 vCPUs (AMD EPYC)."]}